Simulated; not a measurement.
{"formula": "SrCa2Pd2Pt7", "space_group": "R-3m", "property": "vacancy", "of": {"defect": "Pt vacancy", "site": ["Pt", "18h", 0.1651, 0.8349, 0.248], "ends_as": "Pd on Pt's site beside a vacancy of Pd", "charge": 0}, "method": {"name": "r²SCAN supercell, relaxed in a fixed cell", "program": "dft", "known_error": "In 25 pure metals the vacancy's energy was 0.3 eV from the measured one on average and up to 1.1 eV off; no alloy or metallic compound was checked, and of magnetic compounds only two oxides, whose O vacancies were 0.3 and 0.9 eV too high."}, "notes": ["It is in a supercell of 48 atoms that repeats every 10.8 Å.", "In the compound the chemical potential of Pt is at most its element's, and wherever it is lower, the vacancy costs less by as much.", "An element's sites are numbered in the order in which the structure lists them.", "The values leave out spin–orbit coupling."], "structure": {"cell": {"a": 5.396, "c": 26.492}, "sites": [["Sr", "3a", 0, 0, 0], ["Ca", "6c", 0, 0, 0.1414], ["Pd", "6c", 0, 0, 0.332], ["Pt", "3b", 0, 0, 0.5], ["Pt", "18h", 0.1651, 0.8349, 0.248]], "relaxed_in": "r²SCAN", "starting_structure": "a calculated one from the Open Quantum Materials Database"}, "values": {"formation_energy_with_its_atom_put_in_its_element_eV": 1.28, "the_same_with_no_atom_moved_eV": 2.36, "element_as": "fcc Pt (space group Fm-3m)", "change_of_net_moment_muB": 0.0}, "ground_state": {"method": "r²SCAN", "program": "dft", "energy_above_hull_meV_per_atom": 0, "magnetic_order": "none"}, "notes_on_the_results": {"notes": ["Of the sites that DFT relaxed, the cheapest is Pt2.", "Relaxing moves the nearest atoms: 5 Pt by under 0.01 Å; 2 Pd by between 2.67 Å inwards and 0.03 Å outwards; 2 Ca by 0.01 Å outwards. One Pd atom moves into the empty site and leaves its own, so the defect is an antisite beside a vacancy of Pd. The distances that shorten by 0.4 Å or more, to under 3.6 Å, are 1 Pd–Pt from 5.37 to 2.70 Å, 2 Ca–Pd from 4.85 to 3.11 Å, 2 Pd–Pt from 4.69 to 2.74 Å and 1 Ca–Pd from 5.05 to 3.25 Å.", "A learned potential (PET-OMat) gave DFT its first guesses, and found no other low minimum by pushing the atoms around this vacancy. The potential also relaxed nearby atoms of other elements into the empty site. Only its lowest result was a further starting structure for DFT, with one Pd moved in from 2.7 Å away. That led to the lowest form. A form with the site still empty could persist behind a barrier, which wasn't calculated. Such a starting structure might lower another site too. Such a search can miss a still lower form. Also relaxed: Pt1, 0.95 eV higher (its largest move is Pt's 0.04 Å); Pt2 from its first guess, 0.97 eV higher (its largest move is Ca's 0.06 Å). Part of that comparison is only on the relaxation's coarser k-points."]}, "run_times": {"this_property": ["The learned potential PET-OMat, relaxations of a supercell with a vacancy (47 atoms, 2 defect positions): 23 s on 16 vCPUs (Intel Xeon).", "r²SCAN relaxation in a fixed cell, 2 runs (47 atoms, 16 k-points, 4 steps): 13 to 35 s each on 16 vCPUs (AMD EPYC).", "r²SCAN single point, 7 runs: from 12 s (12 atoms, 784 k-points) to 3.0 min (47 atoms, 196 k-points) on 16 vCPUs, summing to 5.9 min.", "r²SCAN single point, 2 runs: 9 s (12 atoms, 64 k-points) and 19 s (47 atoms, 16 k-points) on 4 vCPUs (AMD EPYC).", "r²SCAN relaxation in a fixed cell, 2 runs (16 k-points, 4 steps): 2.4 min (48 atoms) and 2.9 min (47 atoms) on 4 vCPUs (Intel Xeon).", "r²SCAN single point, 2 runs (47 atoms, 16 k-points, spin-polarised): 2.2 to 3.7 min each on 4 vCPUs (Intel Xeon).", "r²SCAN single point (47 atoms, 196 k-points): 11 min on 16 vCPUs (Intel Xeon).", "Together these used 5.5 vCPU-hours.", "Its runs, timed or not, include those on the perfect crystal, but not any shared ones behind its element's energy.", "Besides those, the learned potential PET-OMat, relaxations with an atom of another element moved into the empty site: 6 min on 16 vCPUs (AMD EPYC), for 64 vacancies at once."]}}